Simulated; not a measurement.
{"formula": "BaMo2(P2O7)2", "space_group": "C2/c", "property": "refractive index and optical absorption", "method": {"name": "r²SCAN+U by independent particles, moved to HSE06's gap, without excitons, local fields, phonons or spin–orbit coupling", "program": "dft", "known_error": "We have no test on magnets, and in our tests on 54 other crystals with direct gaps over 1.2 eV, it missed the refractive index measured below the gap by 3% on average."}, "notes": ["In a magnet one shift for all transitions is crude, and those within an ion's own shell, which colour many such crystals, are missing.", "The onsets share the error of HSE06's gap. In our one test on a magnet of a 4d or 5d metal HSE06's gap was about 2 eV wider than the measured one, and in 44 magnetic insulators of 3d metals it missed by 0.7 eV on average.", "The remaining notes are on the crystal's structure and ground state.", "The gap in r²SCAN+U may be too narrow, but a U on Mo or W can also open a gap in a crystal that is really a metal.", "r²SCAN+U can choose the wrong magnetic order, or give one to a crystal that really has none."], "caution": "Some of these results are doubtful; see the notes after them.", "structure": {"cell": {"a": 10.884, "b": 10.68, "c": 9.871, "beta": 103.68}, "sites": [["Ba", "4c", 0.25, 0.25, 0], ["Mo", "4a", 0, 0, 0], ["Mo", "4e", 0, 0.4507, 0.25], ["P", "8f", 0.055, 0.3086, 0.5588], ["P", "8f", 0.2239, 0.0454, 0.301], ["O", "8f", 0.0154, 0.1783, 0.5937], ["O", "8f", 0.0379, 0.402, 0.9018], ["O", "8f", 0.0632, 0.3193, 0.4093], ["O", "8f", 0.1342, 0.0859, 0.1659], ["O", "8f", 0.1622, 0.0131, 0.4182], ["O", "8f", 0.1851, 0.4405, 0.2125], ["O", "8f", 0.1917, 0.3291, 0.6609]], "relaxed_in": "r²SCAN+U (U = 2.7 eV on Mo)", "starting_structure": "a measured one from the Crystallography Open Database"}, "values": {"refractive_index_at_long_wavelengths": 1.77, "electronic_permittivity": 3.14, "refractive_index_at_589_nm": 1.8, "refractive_index_at_589_nm_by_polarisation": {"at 48° from c": 1.78, "along b": 1.8, "at 34° from a": 1.81}, "birefringence_at_long_wavelengths": 0.025, "birefringence_at_589_nm": 0.028, "abbe_number": 42, "onset_of_direct_absorption_at_1_per_μm_eV": 4.32, "onset_above_band_gap_eV": 0.44, "onset_of_direct_absorption_at_10_per_μm_eV": 6.05, "direct_absorption_at_589_nm_per_μm": 0, "efficiency_of_an_ideal_solar_cell_0.5_μm_thick_by_direct_absorption_percent": 0.0}, "ground_state": {"method": "r²SCAN+U", "program": "dft", "energy_above_hull_meV_per_atom": 0, "magnetic_order": "ferrimagnetic", "kind_of_order_is_decided_in_this_method": false}, "notes_on_the_results": {"notes": ["Every transition is moved down by 0.35 eV, which makes the least direct gap 3.90 eV, as in HSE06. That is also its band gap, to within 0.02 eV.", "The transition across r²SCAN+U's least direct gap, at Γ, is forbidden or nearly so: its Kane energy 2|p|²/m is under 0.01 eV. The first transition at that point whose mean Kane energy is 1 eV or more lies 2.26 eV higher.", "Direct absorption that is under 1 per μm, but can still matter in a thick piece, begins at the least direct gap of 3.90 eV.", "Some polarisation reaches 1 per μm at 4.18 eV, and at 4.39 eV all of them do, a spread of 0.22 eV. The first polarisation lies at 40° from c and the last at 33° from a, 84° apart. In between, the strongest absorption falls back to 1.2 per μm, at 4.28 eV.", "Up to 11 eV, the mean ε₂, smoothed, has peaks of 0.26 at 4.6 eV and 2.8 at 8.1 eV.", "HSE06 can hold up moments and open a false gap in a compound of a 4d or 5d metal that is really a metal, as many ruthenates and molybdates are.", "The remaining notes are on the crystal's structure and ground state.", "The magnetic order is undecided, since the lowest states are too close to rank with confidence.", "The gap depends on the order: in r²SCAN+U and on the same k-points, another state, with opposed spins and no net moment, has a gap that is 0.08 eV wider."]}, "run_times": {"this_property": ["HSE06 single point with band energies (42 atoms, 12 k-points, bands at 4 k-points, spin-polarised): 1.7 min on 16 vCPUs (AMD EPYC).", "PBEsol+U single point (42 atoms, 9 k-points, spin-polarised): 22 s on 4 vCPUs (AMD EPYC).", "HSE06 single point (42 atoms, 12 k-points, spin-polarised): 22 min on 16 vCPUs (Intel Xeon).", "r²SCAN+U single point with independent-particle optics, 2 runs (42 atoms, 96 k-points, spin-polarised): 2.8 min (1 k-point for the optics, 101 empty bands) and 48 min (151 empty bands) on 16 vCPUs (AMD EPYC).", "Together these used 20 vCPU-hours."]}}